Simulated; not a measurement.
{"formula": "Zn2TiON2", "space_group": "Cmc2_1", "property": "spontaneous polarisation and its reversal", "method": {"name": "r²SCAN, by the Berry phase along a path from a relaxed non-polar structure, at 0 K", "program": "The DFT code, with our own scripts for that structure, the path, the branch and the barrier", "known_error": "In our tests on 22 ferroelectric phases, the polarisation at 0 K was typically 28% from the one measured at finite temperature and usually too high, by half or more in all five with barriers under 5 meV per atom. At worst it was 6.6 times the measured one in SrBi₂Ta₂O₉ and 3.5 times in Sn₂P₂S₆, or 1.9 and 2.3 times other published values, which we took up only after seeing those misses. No measurement tests the barrier or the field."}, "notes": ["The polarisation is the change from the reference, a non-polar structure halfway to the reversed crystal, on the one branch that the Berry phase follows over 7 points of a path from there to the crystal, which are interpolated and not relaxed. It is the charge that this route carries, and one that moves other atoms, or turns whole molecules, can give another size or the opposite sign.", "The reference was relaxed with its symmetry held, and is given with its own axes, origin and order of sites.", "The shifts of the crystal's sites run from the reference to the crystal, and are measured from the mean of the O atoms.", "The ideal field comes from the path's steepest slope of the energy against the polarisation, with the whole crystal turning over at once. Real crystals switch at far lower fields, by moving the walls between domains, if they don't break down first.", "Of five far references that were found, DFT was given only the two that a learned potential, PET-OMat, chose after relaxing each itself. No value here is the potential's.", "References were sought only in the crystal's primitive cell. An antipolar order that needs a larger cell wasn't tried, and could lie far lower, even below the crystal.", "The remaining notes are on the crystal's structure and ground state.", "The gap in r²SCAN is typically 20 to 30% too narrow, by our tests."], "caution": "Some of these results are doubtful; see the notes after them.", "values": {"spontaneous_polarisation_μC_per_cm2": 112, "switching_barrier_upper_bound_meV_per_atom": 102, "polar_well_depth_upper_bound_meV_per_atom": 78.6, "ideal_switching_field_upper_bound_MV_per_cm": 48.3, "its_components_along_the_axes_μC_per_cm2": {"c": 112}, "quanta_between_branches_μC_per_cm2": {"c": 58.9}, "shifts_along_the_polarisation_Å": {"Zn": 0.84, "Ti": 0.74, "O": 0.0, "N": 0.13}, "reference_band_gap_eV": 1.96, "reference_energy_above_the_crystal_meV_per_atom": 78.6, "reference_structure": {"space_group": "Cmcm", "cell": {"a": 10.396, "b": 6.457, "c": 4.143}, "sites": [["Zn", "8g", 0.1841, 0.1421, 0.25], ["Ti", "4c", 0, 0.6772, 0.25], ["O", "4c", 0, 0.3734, 0.25], ["N", "8g", 0.1539, 0.8263, 0.25]]}}, "structure": {"cell": {"a": 9.656, "b": 5.635, "c": 5.343}, "sites": [["Zn", "8b", 0.1786, 0.1464, 0], ["Ti", "4a", 0, 0.3331, 0.4812], ["O", "4a", 0, 0.3497, 0.8424], ["N", "8b", 0.1566, 0.1797, 0.3675]], "relaxed_in": "r²SCAN", "starting_structure": "a calculated one, made by putting other elements into a structure from the Materials Project or the Crystallography Open Database and relaxing it with the learned potential PET-OMat"}, "ground_state": {"method": "r²SCAN", "program": "dft", "energy_above_hull_meV_per_atom": 18, "magnetic_order": "none"}, "notes_on_the_results": {"notes": ["The path has a hump, 56% of the way from the crystal to the reference. It may be far smaller or absent on a better path, and another route could be easier. Without the hump, the barrier would be the reference's own height.", "The path has a gap at every point that was calculated.", "The search went on to far references, which take a large shear, or a shift of over 1.2 Å for some atom or 0.56 Å as a root mean square. Their paths' values are printed only for comparison, since a real crystal may well not switch by so long a route.", "A far one, in space group C2/m, lies 203 meV per atom above the crystal. Its unrelaxed path's barrier is 350 meV per atom, and it carries 5.5 μC/cm².", "A far one, in space group C2/m, lies 479 meV per atom above the crystal. It gives no polarisation, since it has no gap, or one under 0.15 eV, in r²SCAN (whose gaps are usually too narrow)."]}, "run_times": {"this_property": ["r²SCAN relaxation, 5 runs (12 atoms): from 10 s (72 k-points, 2 steps) to 33 s (64 k-points, 11 steps) on 4 vCPUs, summing to 1.9 min.", "r²SCAN relaxation (12 atoms, 240 k-points, 5 steps): 14 s on 16 vCPUs (AMD EPYC).", "r²SCAN single point, 2 runs (12 atoms): 12 s (288 k-points) and 18 s (240 k-points) on 4 vCPUs (AMD EPYC).", "r²SCAN single point (12 atoms, 576 k-points): 12 s on 16 vCPUs (AMD EPYC).", "r²SCAN single point with band energies, 4 runs (12 atoms): from 7 s (72 k-points, bands at 21 k-points) to 16 s (72 k-points, bands at 86 k-points) on 4 vCPUs, summing to 40 s.", "r²SCAN single point with band energies (12 atoms, 60 k-points, bands at 120 k-points): 7 s on 16 vCPUs (AMD EPYC).", "r²SCAN single point with Berry-phase polarisation, 17 runs (12 atoms): from 15 s (288 k-points) to 33 s (6×6×6 k-mesh) on 4 vCPUs, summing to 6.6 min.", "The learned potential PET-OMat, screening of polarisation-switching paths (12 atoms, 5 paths): 35 s on 4 vCPUs (AMD EPYC).", "Together these used 50 vCPU-minutes."]}}